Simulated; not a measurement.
{"formula": "LaCuAl3", "space_group": "I-4m2", "property": "relaxed structure and formation energy", "method": {"name": "r²SCAN", "program": "dft", "known_error": "On alloys and other crystals with few anions or none in our tests, it missed measured formation enthalpies by 0.05 eV per atom and volumes by 1.5% on average. Its competing phases and elements may have used any of our builds. Put on one zero, their energies agreed within 0.13 meV per atom in nine of ten, but about one magnetic run in fifty ended in another state."}, "notes": ["A learned potential took the relaxation's first steps, and DFT finished it. No distortion of lower symmetry was looked for, except any that an order of spins or orbitals brings, so the crystal may be unstable against one.", "The hull is built from a list of measured and predicted phases of these elements, in the same method. Most of those were relaxed by a learned potential and then loosely by DFT, which in a few left the potential's cell as it was.", "In our tests the cohesive energies of 22 transition metals missed by 0.4 eV per atom on average, and a compound carries its elements' errors in proportion.", "The states at the Fermi level are averaged over about 0.1 eV.", "A label such as Al1 counts that element's sites, in the structure's order.", "The formation energy is relative to double hcp La, fcc Cu and fcc Al."], "structure": {"cell": {"a": 4.274, "c": 10.908}, "sites": [["La", "2a", 0, 0, 0], ["Cu", "2c", 0, 0.5, 0.25], ["Al", "2d", 0, 0.5, 0.75], ["Al", "4e", 0, 0, 0.3804]], "relaxed_in": "r²SCAN", "before_relaxation": {"source": "a guess, made by putting other elements into another crystal's structure, and relaxing or resizing it with learned potentials", "space_group": "I-4m2", "cell": {"a": 4.291, "c": 10.682}, "sites": [["La", "2a", 0, 0, 0], ["Cu", "2c", 0, 0.5, 0.25], ["Al", "2d", 0, 0.5, 0.75], ["Al", "4e", 0, 0, 0.3789]]}}, "values": {"formation_energy_eV_per_atom": -0.43, "energy_above_hull_meV_per_atom": 83, "cohesive_energy_eV_per_atom": 4.15, "band_gap_eV": 0.0, "states_at_fermi_level_per_eV_per_atom": 0.29, "unenhanced_sommerfeld_coefficient_mJ_per_K2_per_mol_of_atoms": 0.68, "density_g_per_cm3": 4.72, "volume_Å3_per_atom": 19.92, "magnetic_order": "none", "dimensions_of_bonding": 3, "is_polar": false, "nearest_neighbours_Å": {"Al–Al": 2.57, "Cu–Al": 2.57, "La–Al": 3.29}, "neighbours": {"La": "12 Al (8 at 3.29 and 4 at 3.46 Å) and 4 Cu at 3.46 Å", "Cu": "8 Al (4 at 2.57 and 4 at 3.02 Å) and 4 La at 3.46 Å [distorted cuboctahedron]", "Al1": "4 Al at 2.57 Å, 4 Cu at 3.02 Å and 4 La at 3.46 Å [distorted cuboctahedron]", "Al2": "2 Cu at 2.57 Å, 3 Al (2 at 2.57 and 1 at 2.61 Å) and 4 La at 3.29 Å"}, "lowest_mixture_of_other_formulas": [{"formula": "LaCu2Al3", "space_group": "P6/mmm", "share_of_atoms": 0.6, "formation_energy_eV_per_atom": -0.484, "structure_is_by_analogy": true}, {"formula": "LaAl3", "space_group": "P6_3/mmc", "share_of_atoms": 0.4, "formation_energy_eV_per_atom": -0.481, "structure_is_from": "the Materials Project"}], "energy_above_that_mixture_meV_per_atom": 52}, "notes_on_the_results": {"notes": ["The crystal lies 83 meV per atom above another structure of this formula, one from the Materials Project in space group I4mm. That structure has a formation energy of −0.513 eV per atom and 19.6 Å³ per atom, and is listed with 5 atoms in its primitive cell. On its own mesh of k-points, that structure's gap is zero in r²SCAN. The Materials Project or the COD lists a sample in that space group.", "The relaxed crystal is itself among the listed phases, one built by analogy with a form of LaCuGa₃.", "No lower state came from starting with parallel or opposed spins."]}, "run_times": {"relaxation_and_ground_state": ["The learned potential PET-MAD, first guess at the structure, which DFT may not use (5 atoms): 13 s on 4 vCPUs (Intel Xeon).", "r²SCAN single point, 10 runs: from 7 s (5 atoms, 400 k-points, light settings) to 41 s (10 atoms, 200 k-points, spin-polarised, light settings) on 4 vCPUs (Intel Xeon), summing to 2.9 min.", "r²SCAN single point (10 atoms, 256 k-points, spin-polarised, light settings): 25 s on 16 vCPUs (Intel Xeon).", "r²SCAN relaxation (5 atoms, 400 k-points, 6 steps): 15 s on 4 vCPUs (Intel Xeon).", "r²SCAN single point with band energies (5 atoms, 512 k-points, bands at 199 k-points): 20 s on 4 vCPUs (Intel Xeon).", "Together these used 21 vCPU-minutes."]}}